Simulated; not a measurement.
{"formula": "C13H8Cl4N2", "space_group": "P-1", "property": "relaxed structure and formation energy", "method": {"name": "r²SCAN+rVV10", "program": "dft", "known_error": "On molecular and organic crystals with hydrogen in our tests, none with a Hubbard U, it put 14 formation energies 0.1 eV per atom below their measured enthalpies, and made volumes 5% too small, on average. Its competing phases and elements may have used any of our builds. Put on one zero, their energies agreed within 0.13 meV per atom in nine of ten, but about one magnetic run in fifty ended in another state."}, "notes": ["The hull is built from a list of measured and predicted phases of these elements, in the same method. Most of those were relaxed by a learned potential and then loosely by DFT, which in a few left the potential's cell as it was.", "The formation energy leaves out zero-point energy, which matters with so much hydrogen, and in our tests those of compounds rich in N–H bonds lay 0.06 to 0.19 eV per atom below their measured enthalpies.", "The cohesive energy is relative to free atoms, and not to free molecules.", "An organic compound can lie far above the hull and still keep, since its bonds change only over high barriers.", "The groups are judged by their atoms' distances, and leave out bonds to metals.", "A label such as C1 counts that element's sites, in the structure's order.", "The formation energy is relative to graphite, H₂ molecules, N₂ molecules and Cl₂ molecules.", "Our list of phases has no other structure of this formula, so none was compared.", "In a crystal of molecules, the gap in r²SCAN+rVV10 was typically 35 to 45% narrower than by G₀W₀ in our tests."], "values": {"formation_energy_eV_per_atom": -0.056, "energy_above_hull_meV_per_atom": 287, "cohesive_energy_eV_per_atom": 5.01, "band_gap_eV": 3.1, "gap_is_direct": false, "least_direct_gap_eV": 3.15, "density_g_per_cm3": 1.63, "volume_Å3_per_atom": 12.57, "magnetic_order": "none", "covalent_groups_of_non_metals_per_formula_unit": {"C13H8Cl4N2": 1}, "dimensions_of_bonding": 0, "is_polar": false, "nearest_neighbours_Å": {"H–N": 1.03, "C–H": 1.08, "C–N": 1.29, "C–C": 1.38, "C–Cl": 1.73}, "neighbours": {"C1, C4, C6, C8, C10 and C12": "1 H at 1.08 Å and 2 C at 1.38 to 1.40 Å (C–C–C 117 to 119°)", "C2, C7, C9 and C13": "2 C at 1.38 to 1.39 Å (123° apart) and 1 Cl at 1.73 to 1.74 Å", "C3 and C11": "1 N at 1.40 Å and 2 C at 1.40 Å", "C5": "1 H at 1.09 Å and 2 N at 1.29 and 1.34 Å (N–C–N 123°)", "H1": "1 N at 1.03 Å, facing 1 N at 1.98 Å (N–H···N 173°)", "H2, H3, H4, H5, H6, H7 and H8": "1 C at 1.08 to 1.09 Å", "N1": "1 H at 1.03 Å and 2 C at 1.34 and 1.40 Å (C–N–C 123°)", "N2": "2 C at 1.29 and 1.40 Å (117° apart)", "Cl1, Cl2, Cl3 and Cl4": "1 C at 1.73 to 1.74 Å"}, "lowest_mixture_of_other_formulas": [{"formula": "C", "share_of_atoms": 0.457}, {"formula": "NH4Cl", "space_group": "P-43m", "share_of_atoms": 0.444, "formation_energy_eV_per_atom": -0.706, "structure_is_from": "the Materials Project"}, {"formula": "C2Cl6", "space_group": "Pnma", "share_of_atoms": 0.099, "formation_energy_eV_per_atom": -0.301, "structure_is_from": "the Materials Project"}], "energy_above_that_mixture_meV_per_atom": 287}, "structure": {"cell": {"a": 7.87, "b": 9.132, "c": 10.421, "alpha": 77.06, "beta": 72.23, "gamma": 74.44}, "sites": [["C", "2i", 0.0309, 0.19, 0.1138], ["C", "2i", 0.0416, 0.2226, 0.9756], ["C", "2i", 0.1415, 0.0558, 0.1639], ["C", "2i", 0.1604, 0.1278, 0.8838], ["C", "2i", 0.2491, 0.9149, 0.3593], ["C", "2i", 0.2626, 0.9579, 0.0743], ["C", "2i", 0.2701, -0.0033, 0.9367], ["C", "2i", 0.3256, 0.6314, 0.6299], ["C", "2i", 0.3252, 0.3144, 0.4543], ["C", "2i", 0.3592, 0.4412, 0.3561], ["C", "2i", 0.3623, 0.7607, 0.5339], ["C", "2i", 0.4606, 0.2119, 0.5084], ["C", "2i", 0.4634, 0.5357, 0.6847], ["H", "2i", 0.0054, 0.0682, 0.3705], ["H", "2i", 0.0648, 0.7339, 0.8182], ["H", "2i", 0.1648, 0.155, 0.7766], ["H", "2i", 0.191, 0.606, 0.6593], ["H", "2i", 0.2528, 0.5175, 0.3128], ["H", "2i", 0.3435, 0.8494, 0.1099], ["H", "2i", 0.3797, 0.8764, 0.2882], ["H", "2i", 0.4311, 0.1096, 0.5793], ["N", "2i", 0.1238, 0.0194, 0.3042], ["N", "2i", 0.2171, 0.8608, 0.4879], ["Cl", "2i", 0.0993, 0.6128, 0.0853], ["Cl", "2i", 0.1059, 0.2799, 0.5065], ["Cl", "2i", 0.4095, 0.384, 0.8117], ["Cl", "2i", 0.4174, 0.8715, 0.8274]], "relaxed_in": "r²SCAN+rVV10", "before_relaxation": {"source": "a measured one from the Crystallography Open Database", "space_group": "P-1", "cell": {"a": 7.926, "b": 9.359, "c": 10.4, "alpha": 76.58, "beta": 72.53, "gamma": 74.25}, "sites": [["C", "2i", 0.0324, 0.1858, 0.1144], ["C", "2i", 0.0422, 0.2218, 0.976], ["C", "2i", 0.1409, 0.0526, 0.1637], ["C", "2i", 0.159, 0.1314, 0.8833], ["C", "2i", 0.2472, 0.9103, 0.3619], ["C", "2i", 0.2599, 0.9586, 0.0733], ["C", "2i", 0.2669, 0.0011, 0.9352], ["C", "2i", 0.3265, 0.6304, 0.632], ["C", "2i", 0.3282, 0.316, 0.4489], ["C", "2i", 0.3609, 0.4417, 0.3527], ["C", "2i", 0.3617, 0.7585, 0.5375], ["C", "2i", 0.4632, 0.2141, 0.5033], ["C", "2i", 0.4638, 0.5354, 0.6866], ["H", "2i", 0.0255, 0.0594, 0.3599], ["H", "2i", 0.0474, 0.7489, 0.8248], ["H", "2i", 0.1647, 0.1576, 0.7884], ["H", "2i", 0.2093, 0.6088, 0.6586], ["H", "2i", 0.2676, 0.5092, 0.3153], ["H", "2i", 0.3345, 0.8675, 0.1057], ["H", "2i", 0.3622, 0.874, 0.3045], ["H", "2i", 0.4371, 0.1273, 0.5672], ["N", "2i", 0.1231, 0.0137, 0.3052], ["N", "2i", 0.2159, 0.8592, 0.4905], ["Cl", "2i", 0.0976, 0.6142, 0.0835], ["Cl", "2i", 0.1111, 0.281, 0.4997], ["Cl", "2i", 0.4121, 0.3834, 0.8118], ["Cl", "2i", 0.4127, 0.8815, 0.8238]]}}, "measured": ["Measured at 90 K: a = 7.926 Å, b = 9.359 Å, c = 10.400 Å, α = 76.58°, β = 72.53° and γ = 74.25° (Handa et al., X-ray Structure Analysis Online, 2013; COD 1551679). The relaxed volume is 2.8% smaller. In the measured cell, the relaxed fractional coordinates put every atom but H within 0.10 Å of its measured place, and every H within 0.20 Å. A measured place of H is often rough, above all where it was found with X-rays, which hardly see H and put it too near the atom that it is bonded to."], "notes_on_the_results": {"notes": ["DFT reaches this structure both by itself and after a learned potential has taken the relaxation's first steps. No distortion of lower symmetry was looked for, except any that an order of spins or orbitals brings, so the crystal may be unstable against one.", "The strongest bonds, judged by their lengths, form separate C₁₃H₈N₂Cl₄ groups, and the shortest contact between those is H–N at 1.98 Å. Between atoms other than H it is N–N at 3.00 Å.", "No moments survive from a start with parallel spins.", "The band gap is indirect, from the zone-boundary point k = (0, 0.5, 0.5) to the zone-boundary point k = (0.5, 0.5, 0.5). The least direct gap lies at the zone-boundary point k = (0.5, 0.5, 0.5). Here k is in the reciprocal axes of the conventional cell."]}, "run_times": {"relaxation_and_ground_state": ["The learned potential PET-MAD, first guess at the structure, which DFT may not use (54 atoms): 58 s on 4 vCPUs (AMD EPYC).", "r²SCAN+rVV10 single point, 2 runs (54 atoms, 18 k-points, spin-polarised): 15 s each on 16 vCPUs (AMD EPYC).", "r²SCAN+rVV10 relaxation, 5 runs (54 atoms): from 14 s (12 k-points, 6 steps) to 70 s (60 k-points, 2 steps) on 16 vCPUs, summing to 2.9 min.", "r²SCAN+rVV10 single point with band energies, 3 runs (54 atoms, 18 k-points): from 14 s (bands at 30 k-points) to 27 s (bands at 78 k-points) on 16 vCPUs (AMD EPYC), summing to 57 s.", "Together these used 74 vCPU-minutes."]}}